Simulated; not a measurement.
{"formula": "La2Co5Ga4", "space_group": "Fmmm", "property": "Bader charges", "method": {"name": "r²SCAN, with Bader's analysis of the density", "program": "our DFT code", "known_error": "In our tests on over 100 crystals, our DFT code's and VASP's mean charges of an element differed by 0.01 e in the median, and by about 0.3 e at most, in perchlorates, where our DFT code's match a calculation with all the electrons."}, "notes": ["Sites are numbered by element in the order of the structure's list, and are given only where an element's atoms differ by 0.05 e or more.", "A Bader charge is not an oxidation state: in a salt it's usually smaller, and in an alloy it also counts how the atoms share the space.", "Our own script averages the atoms' charges, and gives any maximum of the density on a bond between two like atoms of a non-metal or metalloid to those atoms.", "Electrons between the atoms, as in an electride, count as an atom's unless the density has a maximum there.", "The remaining notes are on the crystal's structure and ground state.", "r²SCAN puts the magnetic metals Cr, Fe and Co too low in energy beside many of their compounds, so one that has been made can seem unstable, most of all where that element is among its competing phases.", "r²SCAN can give a metal moments that are too large, or that the real one lacks, and can choose the wrong order."], "values": {"mean_charges_e": {"La": 1.49, "Co": -0.42, "Ga": -0.23}, "charges_of_unlike_sites_e": {"Co1": -0.48, "Co2": -0.35, "Co3": -0.46}, "mean_basin_volumes_Å3": {"La": 21.9, "Co": 15.8, "Ga": 16.5}}, "structure": {"cell": {"a": 5.493, "b": 9.692, "c": 14.199}, "sites": [["La", "8i", 0, 0, 0.3688], ["Co", "4a", 0, 0, 0], ["Co", "8e", 0.25, 0.25, 0], ["Co", "8f", 0.25, 0.25, 0.25], ["Ga", "16m", 0, 0.1583, 0.1283]], "relaxed_in": "r²SCAN", "starting_structure": "a guess, made by putting other elements into a known structure and scaling its cell"}, "ground_state": {"method": "r²SCAN", "program": "our DFT code", "energy_above_hull_meV_per_atom": 187, "magnetic_order": "ferrimagnetic"}, "run_times": {"this_property": ["Our DFT code, r²SCAN single point with Bader charges (11 atoms, 480 k-points, spin-polarised): 55 s on 16 vCPUs (AMD EPYC)."]}}